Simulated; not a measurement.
{"formula": "YbSe4Cl6", "space_group": "P-1", "property": "orbital make-up of the electronic states", "method": {"name": "r²SCAN+rVV10, with Löwdin's projections of the states", "program": "our DFT code", "known_error": "In our tests on 61 crystals, our DFT code and VASP agreed within 0.05 eV on a centre and 1 point on a share nine times in ten, but another choice of orbitals often changes a share by 10 to 60% of itself, and typically moves a centre by 0.1 eV, or by 0.3 for an early metal's d and 0.7 for a metal's p."}, "notes": ["Our DFT code projects the states on free atoms' orbitals, made orthogonal by Löwdin's method, and our own script averages over energy, so counts and shares are approximate.", "A shell's centre is the mean energy of the middle 80% of its filled states, over all its element's atoms, and its marks are the means around their 10% and 90% points. Its count includes its share of the bonds, so a formally empty shell has one too.", "Energies are from the Fermi level, and states are counted down to −12 eV, or −17 for Yb 5d, Se 4p and Cl 3p. A shell may have gaps between its marks, so its centre is a mean and needn't be a level. Weight in a distant band can pull a mark far out, and the centre too.", "Densities of states are of both spins, and are converged to about 5%, except beside narrow peaks and in dips. Those at the Fermi level are averaged over about 0.1 eV, so beside a steep edge they take in its tail.", "The rest of the states lies in shells that aren't named, such as most elements' outer s, or in no orbital, as between the atoms. Most metals' empty p shells aren't projected on, so their neighbours' counts and shares take in part of that weight.", "The d shell of Yb is wide enough to take in part of the neighbours' states, so its weight in the filled states and at the Fermi level can be too high.", "These states are calculated without spin–orbit coupling, which would split Se 4p and Yb 4f.", "The remaining notes are on the crystal's structure and ground state.", "r²SCAN binds trivalent Yb too weakly, by about 0.6 eV for each Yb atom beyond its usual error, and divalent YbCl₂ by 0.4, in our tests against measurement. It also puts Yb's filled 4f levels too high, which narrows the gap of a compound of divalent Yb or closes it.", "r²SCAN+rVV10 can give a metal moments that are too large, or that the real one lacks, and can choose the wrong order."], "caution": "The crystal's structure or ground state is in some doubt; see the notes after the results.", "values": {"filled_shells": {"Yb 5d": {"electrons_per_atom": 1.7, "centre_eV": null, "lower_mark_eV": null, "upper_mark_eV": -2.0}, "Yb 4f": {"electrons_per_atom": 13.3, "centre_eV": -1.61, "lower_mark_eV": -2.5, "upper_mark_eV": -0.9}, "Se 4p": {"electrons_per_atom": 3.6, "centre_eV": null, "lower_mark_eV": null, "upper_mark_eV": -1.3}, "Cl 3p": {"electrons_per_atom": 5.4, "centre_eV": -2.59, "lower_mark_eV": -4.6, "upper_mark_eV": -1.4}}, "states_at_the_fermi_level_per_eV_per_atom": 0.46, "mean_states_per_eV_per_atom_in_ranges_from_the_fermi_level": {"−1.5 to 0 eV": 0.68, "−0.3 to 0 eV": 0.25, "0 to 0.3 eV": 0.33, "0 to 1.5 eV": 0.19}, "shares_at_the_fermi_level_percent": {"Yb 4f": 69, "Se 4p": 16, "Cl 3p": 13, "the rest": 2}, "states_at_the_fermi_level_per_eV_per_atom_of_its_element": {"Yb 5d": 0.015, "Yb 4f": 3.51, "Se 4p": 0.21, "Cl 3p": 0.11}}, "structure": {"cell": {"a": 6.165, "b": 7.82, "c": 7.217, "alpha": 70.05, "beta": 76.27, "gamma": 71.99}, "sites": [["Yb", "1a", 0, 0, 0], ["Se", "2i", 0.255, 0.6608, 0.4706], ["Se", "2i", 0.4472, 0.4, 0.3487], ["Cl", "2i", -0.0174, 0.3595, 0.8456], ["Cl", "2i", 0.2209, 0.9568, 0.6605], ["Cl", "2i", 0.3917, 0.8988, 0.1618]], "relaxed_in": "r²SCAN+rVV10", "starting_structure": "a calculated one from the Alexandria database"}, "ground_state": {"method": "r²SCAN+rVV10", "program": "our DFT code", "energy_above_hull_meV_per_atom": 96, "magnetic_order": "antiferromagnetic", "kind_of_order_is_decided_in_this_method": false}, "notes_on_the_results": {"notes": ["Part of Yb 5d lies far down, among the s bands, which pull its lower mark down to −15.2 eV, and can pull its centre too, which comes out at −6.35 eV, so neither is given as a value.", "Part of Se 4p lies far down, among the s bands, which pull its lower mark down to −8.3 eV, and can pull its centre too, which comes out at −3.98 eV, so neither is given as a value.", "Within 1.5 eV of the Fermi level the density of states, per eV and atom and averaged over about 0.1 eV, is highest (2.21) at the lower end of that range. Unaveraged, it is under 0.002, as in a gap or a very light band, from about −0.75 to −0.45 eV.", "The remaining notes are on the crystal's structure and ground state.", "The crystal's relaxation moved far from the starting structure.", "The magnetic order is undecided, since the lowest states are too close to rank with confidence.", "With an open 4f shell on Yb, the crystal may really have a gap: in our tests r²SCAN left none in NaYbS₂, to which HSE06 gave 2.2 eV."]}, "run_times": {"this_property": ["Our DFT code, r²SCAN+rVV10 single point with density of states (22 atoms, 100 k-points, 504-point k-mesh for the density of states, spin-polarised): 22 min on 16 vCPUs (Intel Xeon)."]}}